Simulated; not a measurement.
{"formula": "BiTi4N2S", "space_group": "P-6m2", "property": "orbital make-up of the electronic states", "method": {"name": "r²SCAN, with Löwdin's projections of the states", "program": "our DFT code", "known_error": "In our tests on 61 crystals, our DFT code and VASP agreed within 0.05 eV on a centre and 1 point on a share nine times in ten, but another choice of orbitals often changes a share by 10 to 60% of itself, and typically moves a centre by 0.1 eV, or by 0.3 for an early metal's d and 0.7 for a metal's p."}, "notes": ["Our DFT code projects the states on free atoms' orbitals, made orthogonal by Löwdin's method, and our own script averages over energy, so counts and shares are approximate.", "A shell's centre is the mean energy of the middle 80% of its filled states, over all its element's atoms, and its marks are the means around their 10% and 90% points. Its count includes its share of the bonds, so a formally empty shell has one too.", "What a shell has below the lowest energy that is counted, as in the 2s bands of N, O and F, is left out, so its count can be short.", "Energies are from the Fermi level, and states are counted down to −12 eV, or −17 for Bi 6s. A shell may have gaps between its marks, so its centre is a mean and needn't be a level. Weight in a distant band can pull a mark far out, and the centre too.", "Densities of states are of both spins, and are converged to about 5%, except beside narrow peaks and in dips. Those at the Fermi level are averaged over about 0.1 eV, so beside a steep edge they take in its tail.", "The rest of the states lies in shells that aren't named, such as most elements' outer s, or in no orbital, as between the atoms. Most metals' empty p shells aren't projected on, so their neighbours' counts and shares take in part of that weight.", "These states are calculated without spin–orbit coupling, which would split Bi 6p."], "structure": {"cell": {"a": 3.251, "c": 12.013}, "sites": [["Bi", "1a", 0, 0, 0], ["Ti", "2g", 0, 0, 0.3585], ["Ti", "2h", "1/3", "2/3", 0.1919], ["N", "2i", "2/3", "1/3", 0.2726], ["S", "1d", "1/3", "2/3", 0.5]], "relaxed_in": "r²SCAN", "starting_structure": "a calculated one from the Open Quantum Materials Database"}, "values": {"filled_shells": {"Bi 6s": {"electrons_per_atom": 1.7, "centre_eV": -11.92, "lower_mark_eV": -14.1, "upper_mark_eV": -7.1}, "Bi 6p": {"electrons_per_atom": 3.3, "centre_eV": -3.84, "lower_mark_eV": -6.3, "upper_mark_eV": -1.1}, "Ti 3d": {"electrons_per_atom": 2.8, "centre_eV": -2.74, "lower_mark_eV": -6.1, "upper_mark_eV": -0.3}, "N 2p": {"electrons_per_atom": 4.2, "centre_eV": -5.51, "lower_mark_eV": -6.7, "upper_mark_eV": -4.3}, "S 3p": {"electrons_per_atom": 4.7, "centre_eV": -5.2, "lower_mark_eV": -7.2, "upper_mark_eV": -3.2}}, "states_at_the_fermi_level_per_eV_per_atom": 0.46, "mean_states_per_eV_per_atom_in_ranges_from_the_fermi_level": {"−1.5 to 0 eV": 0.44, "−0.3 to 0 eV": 0.55, "0 to 0.3 eV": 0.42, "0 to 1.5 eV": 0.75}, "shares_at_the_fermi_level_percent": {"Ti 3d": 81, "Bi 6p": 10, "N 2p": 3, "S 3p": 2, "the rest": 4}, "states_at_the_fermi_level_per_eV_per_atom_of_its_element": {"Bi 6s": 0.013, "Bi 6p": 0.37, "Ti 3d": 0.75, "N 2p": 0.054, "S 3p": 0.074}}, "ground_state": {"method": "r²SCAN", "program": "our DFT code", "energy_above_hull_meV_per_atom": 107, "magnetic_order": "none"}, "notes_on_the_results": {"notes": ["Within 1.5 eV of the Fermi level the density of states, per eV and atom and averaged over about 0.1 eV, is highest (1.15) at +1.15 eV. Within 1.5 eV of the Fermi level it is lowest (0.33) at −1.15 eV."]}, "run_times": {"this_property": ["Our DFT code, r²SCAN single point with density of states (8 atoms, 507 k-points, 3,174-point k-mesh for the density of states): 49 s on 4 vCPUs (AMD EPYC)."]}}